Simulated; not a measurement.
{"formula": "Ba6HgTe3I2", "space_group": "C2/m", "property": "relaxed structure and formation energy", "method": {"name": "r²SCAN+rVV10", "program": "dft"}, "notes": ["A learned potential took the relaxation's first steps, and DFT finished it. No distortion of lower symmetry was looked for, except any that an order of spins or orbitals brings, so the crystal may be unstable against one.", "The values with spin–orbit coupling rest on a further run, with no atom moved and the spins started along c. All the others leave it out.", "The hull is built from a list of measured and predicted phases of these elements, in the same method. Most of those were relaxed by a learned potential and then loosely by DFT, which in a few left the potential's cell as it was.", "The states at the Fermi level are averaged over about 0.1 eV.", "A label such as Ba1 counts that element's sites, in the structure's order.", "Our list of phases has no other structure of this formula, so none was compared.", "r²SCAN+rVV10 can give a metal moments that are too large, or that the real one lacks, and can choose the wrong order."], "structure": {"cell": {"a": 8.608, "b": 14.882, "c": 8.543, "beta": 109.54}, "sites": [["Ba", "4i", 0.2327, 0, 0.7377], ["Ba", "8j", 0.2454, 0.1605, 0.2567], ["Hg", "2a", 0, 0, 0], ["Te", "2d", 0, 0.5, 0.5], ["Te", "4h", 0, 0.1737, 0.5], ["I", "4g", 0, 0.335, 0]], "relaxed_in": "r²SCAN+rVV10", "before_relaxation": {"source": "a calculated one from the Alexandria database", "space_group": "C2/m", "cell": {"a": 8.72, "b": 15.062, "c": 8.655, "beta": 109.45}, "sites": [["Ba", "4i", 0.2321, 0, 0.7357], ["Ba", "8j", 0.247, 0.1605, 0.2592], ["Hg", "2a", 0, 0, 0], ["Te", "2d", 0, 0.5, 0.5], ["Te", "4h", 0, 0.1735, 0.5], ["I", "4g", 0, 0.335, 0]]}}, "values": {"formation_energy_eV_per_atom": -1.685, "energy_above_hull_meV_per_atom": 23, "cohesive_energy_eV_per_atom": 3.73, "band_gap_eV": 0.0, "states_at_fermi_level_per_eV_per_atom": 0.37, "unenhanced_sommerfeld_coefficient_mJ_per_K2_per_mol_of_atoms": 0.87, "density_g_per_cm3": 5.35, "volume_Å3_per_atom": 42.97, "magnetic_order": "antiferromagnetic", "kind_of_order_is_decided_in_this_method": true, "net_moment_μB_per_formula_unit": 0.0, "formation_energy_with_spin_orbit_eV_per_atom": -1.689, "band_gap_with_spin_orbit_eV": 0.0, "states_at_fermi_level_with_spin_orbit_per_eV_per_atom": 0.4, "dimensions_of_bonding": 3, "is_polar": false, "nearest_neighbours_Å": {"Ba–Te": 3.43, "Ba–Hg": 3.45, "Ba–I": 3.58}, "neighbours": {"Ba1": "1 Hg at 3.47 Å, 3 Te (2 at 3.48 and 1 at 3.54 Å) and 2 I at 3.59 Å", "Ba2": "3 Te (2 at 3.43 and 1 at 3.49 Å), 1 Hg at 3.45 Å and 2 I at 3.58 and 3.59 Å", "Hg": "6 Ba (4 at 3.45 and 2 at 3.47 Å) [octahedron]", "Te1": "6 Ba (4 at 3.43 and 2 at 3.54 Å)", "Te2": "6 Ba (2 at 3.43, 2 at 3.48 and 2 at 3.49 Å)", "I": "6 Ba (2 at 3.58 and 4 at 3.59 Å)"}, "lowest_mixture_of_other_formulas": [{"formula": "Ba3Te2I", "space_group": "Immm", "share_of_atoms": 0.75, "formation_energy_eV_per_atom": -1.966, "structure_is_from": "Alexandria"}, {"formula": "BaHg", "space_group": "Pm-3m", "share_of_atoms": 0.15, "formation_energy_eV_per_atom": -0.605, "structure_is_from": "the Materials Project"}, {"formula": "Ba6HgI5", "space_group": "C2/m", "share_of_atoms": 0.1, "formation_energy_eV_per_atom": -1.433, "structure_is_from": "Alexandria"}], "energy_above_that_mixture_meV_per_atom": 23}, "notes_on_the_results": {"notes": ["Through its 3 Te and 2 I, each Ba shares edges with 8 Ba, and corners with 9 Ba (Ba–Te/I–Ba 87 to 180°). That count leaves out Hg.", "The formation energy is relative to bcc Ba, solid Hg, trigonal Te and solid I₂."], "on_the_method": {"known_error": "On compounds with a large volume per atom in our tests, it missed measured formation enthalpies by 0.06 eV per atom and volumes by 1.7% on average. Its competing phases and elements may have used any of our builds. Put on one zero, their energies agreed within 0.13 meV per atom in nine of ten, but about one magnetic run in fifty ended in another state."}}, "run_times": {"relaxation_and_ground_state": ["The learned potential PET-MAD, first guess at the structure, which DFT may not use (12 atoms): 15 s on 4 vCPUs (AMD EPYC).", "r²SCAN+rVV10 single point, 9 runs: from 8 s (12 atoms, 4×4×4 k-mesh, light settings) to 51 s (24 atoms, 32 k-points, spin-polarised, light settings) on 16 vCPUs, summing to 4.0 min.", "r²SCAN+rVV10 relaxation, 4 runs (spin-polarised): from 49 s (12 atoms, 192 k-points, 2 steps) to 2.8 min (24 atoms, 96 k-points, 3 steps) on 16 vCPUs (Intel Xeon), summing to 5.4 min.", "r²SCAN+rVV10 single point with band energies (24 atoms, 96 k-points, bands at 144 k-points, spin-polarised): 7.9 min on 16 vCPUs (Intel Xeon).", "r²SCAN+rVV10 single point with density of states (24 atoms, 24 k-points, 192-point k-mesh for the density of states, spin-polarised): 3.3 min on 16 vCPUs (Intel Xeon).", "r²SCAN+rVV10+SOC single point with density of states (24 atoms, 24 k-points, 192-point k-mesh for the density of states): 9.4 min on 16 vCPUs (Intel Xeon).", "Together these used 8.0 vCPU-hours."]}}